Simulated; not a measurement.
{"material": "amorphous SiO₂/largely crystalline HfO₂ with an oxide layer of 75% In and 25% La", "family": "dipole layers between amorphous silica and largely crystalline hafnia", "design": {"dopant": "La", "codopant": "In", "share": 75}, "added_cations_1e14_per_cm2": {"In": 5.44, "La": 1.81}, "method": "Learned potentials made this structure. NEP89 quenched the two films, and PET-MAD relaxed them, and then, with every mass set to 25 u, melted the middle of the stack at 5000 K, held it at 3200 K for 4.5 ps, cooled it to 1400 K in 9 ps and then to 100 K, and relaxed it. r²SCAN at 500 eV (PAW, Γ point, dipole correction) then relaxed it for up to 12 steps, towards 0.12 eV/Å. Atoms tagged 0 stayed where the potentials put them, and those tagged 2 moved as one body. The undoped stacks' and crystalline oxides' values were calculated beforehand in the DFT code, with the same PAW files. A threshold shift is the vacuum step of a blank, which is the same stack with a layer of HfO₂, less this stack's.", "check_against_measurements": "This method missed its check: for six elements, differences between mean shifts were 0.32 V off, where 0.25 was allowed and predicting no change gives 0.44. That supports a large change's direction, and not its size. The other quantities are unchecked. No measured shift was compared for In.", "limits": "There is no silicon channel, gate metal or fixed charge, and the layer was put at the interface by hand. The potentials have no explicit long-range electrostatics. PET-MAD's energies favour large dipoles more than r²SCAN's do, so it probably exaggerates differences between layers. The slab's free faces can set its gap. The melt's height is fixed by an assumed volume for each oxide, which the added thickness mostly repeats.", "note": "This is one small glass. Its step scatters from glass to glass by 0.6 to 1.2 V, depending on the layer, so only the mean of many is a prediction. A state's shares are as the DFT code divides it among the atoms, and another division would give other shares.", "zero_of_the_shifts": "The blank only adds HfO₂ to HfO₂, which should shift nothing, yet its vacuum step lies 0.26 ± 0.05 V from that of the stack with no layer, for an unknown cause. So the zero of these shifts is unsure by about that much, and those from the blank were mostly more negative than the measured ones. This layer's mean shift is negative from the blank and positive from the stack with no layer, so the calculation doesn't show which way it moves a threshold.", "threshold_shift_of_all_cells_V": {"mean": -0.252, "standard_error": 0.069, "cells": 127, "mean_from_the_stack_with_no_layer": 0.016}, "r2SCAN": {"vacuum_step_hafnia_less_silica_eV": -1.186, "slab_gap_eV": 2.807, "highest_filled_state_shares": {"O": 0.9, "Si": 0.01, "Hf": 0.01, "In": 0.02, "La": 0.07}, "lowest_empty_state_shares": {"O": 0.55, "Si": 0.03, "Hf": 0.06, "In": 0.35, "La": 0.0}, "threshold_shift_V": -0.109, "largest_force_left_eV_per_angstrom": 1.491, "dopants": {"In": {"effective_coordination_number": 4.9, "oxygen_bond_angstrom": 2.139, "share_of_its_oxygens_on_Si": 0.32, "share_of_its_oxygens_on_Hf": 0.72}, "La": {"effective_coordination_number": 3.14, "oxygen_bond_angstrom": 2.247, "share_of_its_oxygens_on_Si": 0.83, "share_of_its_oxygens_on_Hf": 0.0}}, "Si_O_Si_bridges": 41, "oxygens_on_one_Si": 14, "O_O_bonds": 0}, "structure_from_the_learned_potentials": {"cell_angstrom": [10.5, 10.5, 29.0], "elements": "O O Si O O O O Si O O O Si O O O Si O Si Si O O O O O O O Si O Si Si O O O Si O O Si O Si O Si O O O O Si O O Si O Si O O O O Si O O Si O O Si Si O O Si Si O Si Si O O O O Hf O O O O O O O O O Hf Hf O Hf Hf O O Hf O Hf O O O Hf O Hf Hf O O O O O O Hf Hf O O O Hf Hf O O Hf O Hf O O Hf O O O Hf O O O O Hf Hf O Hf O O O Hf O O O O Hf Hf In O O O O O La In O In O In O La O In O O In O", "tags": "10001001100001100100101100100110101011111001100111110011100001001111001122121112221222121112211211212121222122111212121122221221111222112111212111111111111111111111", "positions_angstrom": [[5.682, 8.886, 10.571], [10.329, 9.98, 5.558], [3.38, 1.358, 6.261], [6.757, 5.049, 8.454], [0.539, 9.144, 10.192], [6.169, 8.656, 5.757], [4.841, 9.188, 7.94], [1.992, 1.471, 11.431], [2.501, 9.063, 15.891], [3.032, 5.545, 5.332], [8.821, 7.913, 5.633], [7.364, 7.682, 6.301], [7.902, 3.769, 6.486], [7.591, 7.067, 10.374], [2.707, 2.278, 10.233], [0.332, 0.782, 6.376], [10.494, 8.426, 7.666], [4.025, 2.11, 9.298], [10.331, 9.633, 8.755], [9.469, 2.91, 8.482], [9.104, 5.636, 8.962], [4.723, 3.605, 9.082], [5.287, 6.194, 10.817], [4.796, 0.694, 9.846], [10.488, 4.592, 6.777], [1.016, 7.548, 5.367], [9.738, 4.214, 9.511], [3.54, 8.05, 5.995], [9.413, 3.357, 6.921], [4.856, 6.202, 15.924], [9.292, 3.94, 11.051], [0.295, 0.471, 7.979], [7.795, 10.403, 14.212], [10.304, 8.426, 6.036], [3.002, 5.316, 10.646], [1.853, 0.997, 5.94], [10.034, 10.289, 10.902], [6.472, 7.845, 12.755], [0.796, 2.302, 13.927], [8.22, 7.304, 17.96], [8.899, 0.564, 13.263], [9.912, 2.078, 6.054], [6.963, 6.157, 5.997], [4.926, 3.808, 11.933], [0.81, 4.603, 9.262], [3.625, 4.202, 6.098], [1.872, 6.428, 7.498], [0.398, 1.139, 11.046], [7.681, 6.419, 8.899], [3.245, 8.831, 9.847], [4.478, 4.684, 10.659], [10.31, 0.936, 14.007], [3.558, 1.579, 7.868], [3.666, 2.724, 5.409], [1.846, 2.45, 12.717], [4.613, 9.571, 9.491], [2.757, 0.165, 11.852], [4.324, 0.111, 5.794], [2.386, 6.914, 6.014], [5.187, 4.408, 6.466], [7.48, 7.823, 7.9], [6.248, 7.451, 11.202], [4.714, 9.126, 6.338], [2.556, 3.998, 7.322], [9.267, 9.858, 12.226], [8.914, 3.476, 12.586], [2.813, 7.946, 14.686], [8.394, 1.908, 12.503], [6.7, 4.818, 6.843], [1.29, 4.928, 7.734], [10.231, 3.489, 13.57], [9.037, 10.209, 9.597], [6.382, 5.666, 23.603], [1.132, 8.42, 21.843], [2.875, 3.147, 18.386], [1.124, 5.692, 21.651], [2.9, 7.019, 19.464], [8.377, 1.824, 17.509], [7.992, 4.474, 17.889], [4.636, 8.422, 21.831], [4.634, 0.446, 21.646], [6.382, 0.416, 23.599], [9.937, 7.044, 19.77], [2.88, 5.667, 23.597], [9.885, 9.54, 22.14], [8.13, 1.702, 23.236], [1.223, 4.498, 18.022], [8.131, 6.951, 23.233], [1.096, 0.698, 19.596], [0.942, 7.219, 17.685], [4.198, 4.838, 15.376], [4.632, 1.704, 23.23], [4.631, 3.17, 21.84], [4.602, 0.582, 19.476], [6.398, 4.608, 20.042], [9.882, 8.104, 23.668], [6.62, 3.299, 15.674], [8.102, 0.79, 19.597], [6.38, 8.107, 23.655], [4.687, 5.731, 19.49], [4.632, 6.956, 23.224], [6.477, 6.141, 15.621], [6.38, 2.857, 23.664], [6.384, 1.793, 19.443], [1.128, 3.167, 21.84], [9.879, 5.662, 23.603], [8.138, 8.416, 21.843], [9.844, 8.545, 18.334], [9.877, 4.286, 22.133], [9.878, 2.855, 23.661], [4.644, 6.855, 17.465], [9.84, 4.522, 19.835], [8.066, 5.843, 19.471], [2.878, 4.288, 22.133], [9.936, 9.801, 19.987], [2.885, 8.106, 23.654], [2.874, 8.522, 18.137], [9.885, 0.414, 23.612], [9.906, 3.327, 18.115], [2.865, 4.518, 20.007], [2.879, 2.856, 23.66], [2.885, 9.539, 22.129], [8.137, 0.441, 21.655], [4.633, 5.691, 21.648], [6.282, 7.043, 19.576], [1.13, 1.703, 23.232], [2.886, 0.415, 23.597], [4.322, 1.781, 17.822], [6.333, 9.795, 19.982], [4.618, 9.516, 18.076], [8.015, 4.744, 15.464], [6.382, 4.288, 22.134], [8.128, 3.163, 21.84], [1.129, 6.953, 23.232], [1.107, 1.934, 17.886], [9.83, 1.872, 19.691], [8.129, 5.691, 21.651], [1.123, 5.903, 19.501], [2.894, 9.749, 19.942], [2.834, 1.81, 19.88], [1.127, 0.444, 21.651], [1.244, 9.778, 18.118], [6.388, 9.539, 22.129], [6.444, 8.518, 18.215], [5.069, 3.468, 14.039], [1.579, 2.09, 15.304], [8.085, 9.802, 18.252], [4.336, 7.451, 15.017], [6.711, 9.023, 16.19], [4.57, 4.304, 18.1], [4.725, 10.237, 12.83], [1.126, 0.261, 16.158], [8.976, 6.597, 15.016], [6.246, 3.05, 17.748], [4.841, 1.489, 13.93], [8.086, 0.168, 16.254], [1.723, 6.756, 14.655], [2.299, 7.39, 11.123], [2.971, 8.468, 13.167], [7.389, 7.877, 14.622], [7.86, 4.353, 13.434], [9.876, 4.291, 16.19], [0.335, 6.139, 15.95], [9.899, 9.607, 16.363]]}, "structure_after_r2SCAN": {"cell_angstrom": [10.5, 10.5, 29.0], "elements": "O O Si O O O O Si O O O Si O O O Si O Si Si O O O O O O O Si O Si Si O O O Si O O Si O Si O Si O O O O Si O O Si O Si O O O O Si O O Si O O Si Si O O Si Si O Si Si O O O O Hf O O O O O O O O O Hf Hf O Hf Hf O O Hf O Hf O O O Hf O Hf Hf O O O O O O Hf Hf O O O Hf Hf O O Hf O Hf O O Hf O O O Hf O O O O Hf Hf O Hf O O O Hf O O O O Hf Hf In O O O O O La In O In O In O La O In O O In O", "tags": "10001001100001100100101100100110101011111001100111110011100001001111001122121112221222121112211211212121222122111212121122221221111222112111212111111111111111111111", "positions_angstrom": [[5.271, 8.617, 10.58], [10.329, 9.98, 5.558], [3.38, 1.358, 6.261], [6.757, 5.049, 8.454], [0.401, 9.07, 10.2], [6.169, 8.656, 5.757], [4.841, 9.188, 7.94], [2.017, 1.298, 11.421], [1.453, 8.641, 15.334], [3.032, 5.545, 5.332], [8.821, 7.913, 5.633], [7.364, 7.682, 6.301], [7.902, 3.769, 6.486], [7.502, 7.134, 10.328], [2.661, 2.173, 10.228], [0.332, 0.782, 6.376], [10.494, 8.426, 7.666], [4.028, 2.062, 9.317], [10.331, 9.633, 8.755], [9.469, 2.91, 8.482], [9.102, 5.713, 8.889], [4.723, 3.605, 9.082], [5.457, 5.833, 10.894], [4.764, 0.633, 9.801], [10.488, 4.592, 6.777], [1.016, 7.548, 5.367], [9.715, 4.284, 9.434], [3.54, 8.05, 5.995], [9.413, 3.357, 6.921], [3.957, 5.913, 15.197], [9.336, 4.168, 10.979], [0.295, 0.471, 7.979], [7.227, 11.007, 13.768], [10.304, 8.426, 6.036], [3.064, 5.257, 10.521], [1.853, 0.997, 5.94], [9.941, 10.217, 10.931], [6.327, 7.737, 12.694], [0.671, 2.304, 13.895], [7.041, 6.965, 17.332], [8.627, 0.688, 13.015], [9.912, 2.078, 6.054], [6.963, 6.157, 5.997], [4.679, 3.45, 11.832], [0.797, 4.683, 9.257], [3.625, 4.202, 6.098], [1.872, 6.428, 7.498], [0.421, 0.985, 11.111], [7.65, 6.443, 8.881], [2.952, 8.895, 9.558], [4.466, 4.501, 10.625], [10.062, 0.986, 13.886], [3.558, 1.579, 7.868], [3.666, 2.724, 5.409], [1.859, 2.265, 12.792], [4.406, 9.536, 9.469], [2.838, 0.033, 11.824], [4.324, 0.111, 5.794], [2.386, 6.914, 6.014], [5.187, 4.408, 6.466], [7.48, 7.823, 7.9], [6.108, 7.302, 11.161], [4.714, 9.126, 6.338], [2.556, 3.998, 7.322], [9.085, 9.835, 12.225], [8.894, 3.523, 12.4], [1.75, 7.516, 14.123], [8.581, 1.963, 12.018], [6.7, 4.818, 6.843], [1.29, 4.928, 7.734], [10.213, 3.536, 13.448], [9.016, 10.24, 9.569], [5.253, 5.106, 22.948], [0.003, 7.86, 21.188], [1.804, 2.601, 17.475], [-0.005, 5.132, 20.996], [1.855, 6.51, 18.882], [7.119, 1.498, 17.127], [7.078, 4.19, 17.314], [3.507, 7.862, 21.176], [3.506, -0.113, 20.991], [5.254, -0.144, 22.944], [8.784, 6.52, 19.083], [1.751, 5.108, 22.942], [8.756, 8.98, 21.485], [7.002, 1.143, 22.581], [0.142, 4.084, 17.296], [7.002, 6.392, 22.578], [-0.05, 0.188, 18.966], [-0.06, 6.772, 17.184], [3.313, 4.536, 14.702], [3.503, 1.145, 22.574], [3.502, 2.611, 21.185], [3.475, 0.117, 18.84], [5.278, 4.058, 19.309], [8.753, 7.545, 23.013], [5.664, 3.026, 15.313], [6.956, 0.295, 19.006], [5.251, 7.547, 23.0], [3.523, 5.236, 18.824], [3.503, 6.397, 22.569], [5.597, 5.877, 15.027], [5.251, 2.297, 23.009], [5.227, 1.288, 19.005], [-0.001, 2.608, 21.185], [8.75, 5.103, 22.948], [7.009, 7.857, 21.188], [8.746, 8.046, 17.643], [8.748, 3.727, 21.478], [8.75, 2.295, 23.006], [3.579, 6.494, 16.754], [8.827, 4.004, 19.27], [6.961, 5.472, 18.856], [1.75, 3.728, 21.478], [8.816, 9.238, 19.321], [1.756, 7.547, 22.999], [1.752, 8.019, 17.538], [8.756, -0.145, 22.957], [8.75, 2.8, 17.583], [1.7, 3.973, 19.315], [1.751, 2.296, 23.005], [1.756, 8.98, 21.474], [7.009, -0.119, 21.0], [3.504, 5.132, 20.992], [5.138, 6.551, 18.907], [0.001, 1.144, 22.577], [1.758, -0.144, 22.942], [3.396, 1.348, 17.219], [5.222, 9.251, 19.34], [3.482, 9.098, 17.428], [7.117, 4.324, 15.051], [5.253, 3.728, 21.479], [7.0, 2.604, 21.185], [0.0, 6.394, 22.577], [-0.147, 1.362, 17.184], [8.728, 1.328, 19.145], [7.0, 5.131, 20.996], [0.045, 5.4, 18.884], [1.747, 9.214, 19.309], [1.676, 1.279, 19.049], [-0.001, -0.115, 20.996], [0.098, 9.304, 17.465], [5.26, 8.98, 21.474], [5.291, 8.103, 17.587], [4.172, 2.872, 13.752], [1.299, 2.115, 15.343], [6.953, 9.421, 17.568], [3.392, 7.191, 14.293], [5.629, 8.798, 15.451], [3.385, 3.886, 17.39], [4.225, 9.522, 13.226], [0.026, -0.233, 15.616], [8.361, 6.084, 15.185], [5.184, 2.716, 17.37], [4.417, 0.898, 14.16], [6.864, 0.006, 15.687], [0.933, 6.14, 14.341], [1.936, 7.172, 10.5], [1.669, 8.126, 12.643], [7.06, 7.528, 14.622], [7.672, 4.229, 13.1], [8.84, 3.34, 15.59], [-0.306, 5.168, 15.529], [8.642, 9.099, 15.634]]}, "run_times": ["melt and quench of 2 cells with the learned potential PET-MAD, 64 runs (164 atoms): 2,007 to 5,425 s each on 4 vCPUs (AMD EPYC, Intel Xeon).", "r²SCAN relaxation, 127 runs (164 atoms): 134 to 1,088 s each on 16 vCPUs (AMD EPYC, Intel Xeon).", "HSE06 single point, 4 runs (164 atoms): 428 to 749 s each on 16 vCPUs (AMD EPYC)."]}